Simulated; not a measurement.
{"title": "Electromigration: the electrons' wind on dissolved Ni as it jumps into a vacancy of Au", "method": "Plane-wave PAW DFT, at 570 eV with a Fermi–Dirac smearing of 0.1 eV and no spin–orbit coupling, in a cell of 64 sites at the cold lattice. r²SCAN relaxed this named jump's ends, from shaken starts, and its path, by a nudged elastic band of five images, and searched its start and top for lower electronic states. Other routes through the crystal weren't searched here. On a spline through that band, and with no further relaxation, 21 images (half of them by symmetry) gave self-consistent Hamiltonians on 4×4×4 k-points, which the program projected on s, p and d orbitals on 2×2×2. The highest energy is that of a parabola through the top three. The wind is from our own script, and not from that program. It sets each Hamiltonian into the infinite crystal, solves for the scattered waves at the Fermi level (broadened by 0.06 eV) to all orders, fills them as a current would with one relaxation time for all, in both spins, and sums their work on the atom and its yielding neighbours. Between images it interpolates the Hamiltonians by a cubic, and takes more points of that wherever the force peaks. PBEsol and RPBE take the same path, scaled to each one's own volume of the crystal, and start from the same spin state. In r²SCAN we ran the images again and followed the atom's d shell. A search for lower states, which alone had fewer k-points, gave a further start at the first image and the middle one. Wherever an orbital's filling changed by over 0.2 between two images, or the shell's moment by over 0.5 μB, each one's state started a run at the other, and images were added between them unless both states lasted. The lowest state found is taken at each place, to within 2 meV. Each state has its own cubic, and a switch runs along a straight line between two Hamiltonians. This is a jump in the bulk, whereas atoms in a thin line mostly move along its boundaries and faces.", "our tests": "From cells of 64 sites to ones of 108 or 125, r²SCAN's K changed by 1 to 11% for the own atoms of Al, Cu and Mo, by 9 µΩ·cm (over half of a value near zero) for Rh's, and by 40% for Ni in NiAl. From about 100 sites to twice as many, it changed by 7% for that jump and by 4% for one of Al in CuAl2. Twice as many images changed it by 2% or less for Mn in Cu and Nb in Al3Nb, by 3 and 12 µΩ·cm (17% and nearly all, of values near zero) for Ir in IrAl and Rh in RhSi, and by 6 to 48% for Co in Cu, Rh, Ir, W and Co2Si, whose electronic state seems to switch on the way. A band of 11 images changed it by at most 5% in five crooked jumps, and twice the broadening raised Mo's by 11%. On unrelaxed jumps in PBEsol, a rough second route through the program's own linear response gave the force at the top within about 15% in Cu and Al and 35% in Mo. The single relaxation time is untested, and matters most where electrons and holes nearly cancel.", "lab check": "This method missed its lab check. Against 14 firmly measured effective charges times resistivities, nearly all in noble or simple metals, the main method had the wrong sign in 1 (sodium, whose cold cell distorted), and erred by a factor of 1.7 on average, with a wrong sign counted as tenfold. Against 14 less certain ones it had the wrong sign in 4, and the factor was 3.3. In transition metals its sign was wrong in 3 of 4. Most measurements include the direct force, and laboratories differ severalfold. We found none for Ru, Mo, Rh, Ir, W or a compound.", "host": {"formula": "Au", "structure": "fcc", "space group": "Fm-3m (225)", "a, b and c in r²SCAN, Å": [4.124, 4.124, 4.124]}, "jump": {"sites": "from the Au site to another", "length, Å": 2.92, "in units of a, b and c": [0.0, 0.5, 0.5]}, "result": {"about": "K is the current's work over the whole jump, divided by the jump's length, the charge e and the current density. It's negative where the atom is pushed along the electrons' flow, towards the anode, and K over the metal's resistivity is the wind's part of this jump's effective charge Z*. The field's direct force isn't in it. An element's measured Z* combines all the jumps that carry it through the crystal, and a solute's also has the flow of vacancies around it.", "the wind's coefficient K, in µΩ·cm, for a current along the jump": {"r²SCAN": -48, "PBEsol": -100, "RPBE": -114}, "K with the Fermi level 0.05 eV lower and higher, in r²SCAN": [-48, -48], "direction": "As calculated, with the current along the jump, the wind pushes it along the electrons' flow in each method, and their range is 76% of their mean. This record's doubts may reach the sign too.", "the size of its mean force at 10 MA/cm², in r²SCAN, eV/µm": 0.048, "the highest energy over the start, with no current, eV": {"r²SCAN": 0.5, "PBEsol": 0.86, "RPBE": 0.66}, "rates": {"about": "The common logarithm of (kT/h) exp(−E/kT), per second, for this jump once the vacancy is there, with the highest energy as E. The prefactor is assumed, so it may be a power of ten or two off. In our tests, larger cells changed such barriers by up to 7%, or by up to about 2.5 powers of ten at 105 °C.", "105 °C": {"r²SCAN": 6.2, "PBEsol": 1.4, "RPBE": 4.1}, "400 °C": {"r²SCAN": 9.4, "PBEsol": 6.7, "RPBE": 8.2}}}, "along the path, in r²SCAN": {"the atom's progress along the jump at each image, Å": [-0.06, 0.06, 0.19, 0.32, 0.46, 0.61, 0.78, 0.94, 1.11, 1.28, 1.46, 1.63, 1.8, 1.97, 2.14, 2.3, 2.46, 2.6, 2.73, 2.85, 2.97], "energy at each image, eV": [0.0, 0.01, 0.04, 0.1, 0.18, 0.26, 0.34, 0.41, 0.46, 0.49, 0.5, 0.49, 0.46, 0.41, 0.34, 0.26, 0.18, 0.1, 0.04, 0.01, 0.0], "K in each stretch between images, µΩ·cm": [-54, -45, -40, -38, -40, -47, -55, -54, -42, -45, -45, -42, -54, -55, -46, -40, -37, -40, -45, -54], "its nearest atoms in r²SCAN, Å": {"at the start": ["1 Au at 2.79", "3 Au at 2.80", "1 Au at 2.81", "3 Au at 2.82", "1 Au at 2.83", "2 Au at 2.86"], "at the top": ["4 Au at 2.56", "2 Au at 3.02", "2 Au at 3.03"]}, "its moment at each image, μB": [0.9, 0.9, 0.9, 1.0, 1.0, 1.0, 1.1, 1.1, 1.1, 1.1, 1.1, 1.1, 1.1, 1.1, 1.1, 1.0, 1.0, 1.0, 0.9, 0.9, 0.9], "the whole defect's resistivity, µΩ·cm per at.%": {"by our script, with Ziman's formula, along the jump": {"at the start": 3.69, "at the middle image": 2.91}, "at the start, as a mean over directions": {"by that formula": 4.32, "by the program's own solver, in r²SCAN": 4.14}}}, "the states of the atom's d shell": {"our tests": "Our tests above were made without following the states. With that, about 30% more images changed r²SCAN's K by at most 2 µΩ·cm (4%) for Co in Cu, Rh, Ir and W. A state that no start or search reaches would still be missed.", "r²SCAN": {"self-consistent runs": 28, "switches in the path's first half": [{"the atom's progress, Å": 1.06, "made": "across a short stretch, at one end of which we found both states", "largest change in one orbital's filling (or 0.4 of that in the moment, if more)": 0.24, "its share of K, with its mirror image's, µΩ·cm": -1}]}}, "doubts": ["Some of these results are doubtful; see the notes after them."], "series": ["The electrons' wind on dissolved Ni in conductors for wiring", "The electrons' wind on atoms that jump 2.92 Å into a vacancy of Au"], "structures, in r²SCAN": {"crystal": {"primitive vectors, Å": [[0.0, 2.0622, 2.0622], [2.0622, 0.0, 2.0622], [2.0622, 2.0622, 0.0]], "atoms, Å": ["Au 0 0 0"], "supercell, in primitive vectors": [[4, 0, 0], [0, 4, 0], [0, 0, 4]]}, "the jump's two sites, Å": [[0.0, 0.0, 0.0], [0.0, 2.0622, 2.0622]], "the atom and its nearest at the start, from its first site": ["Ni -0.004 -0.041 -0.04", "Au -1.897 0.061 2.011", "Au -1.901 2.01 0.06", "Au 1.898 2.009 0.06", "Au 1.899 0.061 2.01", "Au -0.001 -2.026 -2.027", "Au 2.016 -2.012 0.005", "Au -2.018 -2.018 0.007", "Au -2.019 0.005 -2.016", "Au 2.015 0.008 -2.016", "Au 0.001 -2.028 2.021", "Au -0.003 2.02 -2.029", "Au -4.095 0.009 0.011", "Au 4.093 0.013 0.011", "Au -0.001 -4.141 -0.002", "Au 0 -0.001 -4.141", "Au 0.001 0.037 4.115", "Au 0 4.114 0.037"], "the atom and its nearest at the top, from its first site": ["Ni 0 1.032 1.031", "Au 2.136 2.032 0.028", "Au -2.135 0.031 2.034", "Au -2.134 2.037 0.026", "Au 2.134 0.026 2.036", "Au 0.003 3.92 0.155", "Au -0.003 -1.857 1.907", "Au 0.003 1.91 -1.864", "Au -0.003 0.152 3.927", "Au -2.066 4.077 2.076", "Au -2.068 2.075 4.077", "Au 2.068 4.077 2.077", "Au 2.065 2.074 4.08", "Au 2.068 -0.013 -2.014", "Au 2.066 -2.015 -0.013", "Au -2.068 -2.015 -0.014", "Au -2.065 -0.011 -2.018", "Au 0 4.057 4.058", "Au 0 -1.995 -1.996"]}, "notes_on_the_results": {"doubts": ["The band itself, on fewer k-points, had its top at 0.69 eV.", "In r²SCAN the atom's d shell abruptly changes its filling, so K is rough. The straight line between two Hamiltonians is an assumption, and these runs can't say whether a real atom has such states. ", "In r²SCAN two of its states lie within 0.01 eV at the start or the middle, which is too close to rank surely. The other would give another K, since each state feels its own force, and a switch has a share too.", "In r²SCAN a start from free atoms ended in that other state. ", "In r²SCAN an image's electronic state has less symmetry than its atoms. We kept to one of that state's equivalent copies, which share their K along the jump.", "The search found moments, which the wind's runs have, but the path was relaxed without them."]}, "run_times": ["r²SCAN relaxation of the perfect crystal (1 atoms): 6 s on 8 vCPUs (AMD EPYC).", "r²SCAN relaxations and nudged elastic band in the DFT code (63 atoms): 13,465 s on 16 vCPUs (Intel Xeon).", "r²SCAN single points along a jump, with their models in local orbitals, in the DFT code, in which at least one calculation stopped for want of memory (63 atoms): 13,402 s on 16 vCPUs (Intel Xeon).", "r²SCAN single points along a jump, with their models in local orbitals, in the DFT code, 2 runs (63 atoms): 1,039 to 1,626 s each on one H100.", "PBEsol stresses of the perfect crystal, for its volume, in the DFT code (1 atoms): 8 s on 8 vCPUs (AMD EPYC).", "PBEsol single points along a jump, with their models in local orbitals, in the DFT code (63 atoms): 2,110 s on 16 vCPUs (AMD EPYC).", "RPBE stresses of the perfect crystal, for its volume, in the DFT code (1 atoms): 7 s on 8 vCPUs (AMD EPYC).", "RPBE single points along a jump, with their models in local orbitals, in the DFT code (63 atoms): 5,828 s on 16 vCPUs (AMD EPYC 9755).", "r²SCAN residual resistivity in the DFT code (63 atoms): 881 s on 16 vCPUs (AMD EPYC)."]}